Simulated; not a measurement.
{"formula": "ZnMnSn2O6", "space_group": "R3", "property": "band gap and magnetic moments under pressure", "method": {"name": "r²SCAN+U (U = 1.7 eV on Mn), from cells of slightly less and more volume with the shape and atoms relaxed, at 0 K", "program": "dft", "known_error": "In our tests of r²SCAN on nine mostly stiff crystals without moments, the gap's dE/d ln V was on average 1.0 eV from the measured one and its dE/dP 7 meV per GPa, though a soft crystal's error per GPa can be many times that, and those tests say nothing of a magnet's slopes."}, "notes": ["The slopes leave out spin–orbit coupling, which can change them.", "The remaining notes are on the crystal's structure and ground state.", "In our tests on oxides of divalent Mn or Ni, the gap in r²SCAN with a U was mostly too narrow, by up to 1.8 eV.", "r²SCAN+U can choose the wrong magnetic order, or give one to a crystal that really has none."], "caution": "Some of these results are doubtful; see the notes after them.", "structure": {"cell": {"a": 5.34, "c": 14.278}, "sites": [["Zn", "3a", 0, 0, 0], ["Mn", "3a", 0, 0, 0.2718], ["Sn", "3a", 0, 0, 0.4848], ["Sn", "3a", 0, 0, 0.786], ["O", "9b", 0.0058, 0.6978, 0.3885], ["O", "9b", 0.0453, 0.3595, 0.5493]], "relaxed_in": "r²SCAN+U (U = 1.7 eV on Mn)", "starting_structure": "a calculated one, made by putting other elements into a structure from the Materials Project or the Crystallography Open Database and relaxing it with the learned potential PET-OMat"}, "values": {"gap_slope_with_pressure_meV_per_GPa": 6.1, "gap_slope_with_log_volume_eV": -0.95, "least_direct_gap_slope_with_log_volume_eV": -0.96, "log_moment_slope_with_log_volume": 0.03, "hydrostatic_bulk_modulus_GPa": 157}, "ground_state": {"method": "r²SCAN+U", "program": "dft", "energy_above_hull_meV_per_atom": 33, "band_gap_eV": 1.21, "band_gap_with_spin_orbit_eV": 1.21, "magnetic_order": "antiferromagnetic"}, "notes_on_the_results": {"notes": ["With 2% less and more volume (steps of 0.02 in ln V), and the shape and atoms relaxed, in the same magnetic order, the pressure changes by +3.30 and −2.97 GPa, which is a bulk modulus of 157 GPa. Each 1% of volume changes a by 0.24% and c by 0.53%.", "The r²SCAN+U gap changes by +21 meV when squeezed and by −17 meV when stretched, so dE/d ln V is −0.95 eV and dE/dP is 6.1 meV per GPa.", "The gap stays direct, so the least direct gap has nearly the same slope.", "The integral of the spin density's size, which is 0.50 μB per atom, changes by −0.06% when squeezed and by +0.06% when stretched, so d ln m/d ln V is 0.03.", "A slope of under 1 eV in the volume is within the method's error, so even its sign is unsure."]}, "run_times": {"this_property": ["r²SCAN+U relaxation in a fixed cell, 9 runs (20 atoms, 168 k-points, spin-polarised): from 47 s (3 steps) to 1.9 min (4 steps) on 16 vCPUs, summing to 13 min.", "r²SCAN+U single point with band energies, 3 runs (20 atoms, 168 k-points, bands at 65 k-points, spin-polarised): 33 to 51 s each on 16 vCPUs, summing to 2.0 min.", "Together these used 4.1 vCPU-hours."]}}